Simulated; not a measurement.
{"formula": "Ba4CeMn3O12", "space_group": "R-3m", "property": "magnetic ground state among collinear orders", "method": {"name": "r²SCAN+U (U = 1 eV on Ce and 1.7 eV on Mn)", "program": "dft", "known_error": "On oxides and halides with a U in our tests, it told rightly whether a magnet has a net moment or is an antiferromagnet in 158 of 184, missed measured ordered moments by 0.3 μB on average, and gave an order to 10 of 11 that really have none."}, "notes": ["The moments are spins alone, and a site's is that within a sphere whose radius is about 0.4 of its atom's shortest bond.", "A label such as Mn1 counts that element's sites, in the structure's order.", "In our tests on oxides, the gap in r²SCAN with a U missed measured ones by 0.5 eV on average, and was about as often too wide as too narrow."], "caution": "Some of these results are doubtful; see the notes after them.", "values": {"magnetic_order": "antiferromagnetic", "kind_of_order_is_decided_in_this_method": true, "net_moment_μB_per_formula_unit": 0.0, "site_moments_μB": {"Mn1": [2.55, -2.55], "Mn2": [2.55, -2.55]}, "list_of_orders": [{"order": "spins opposed in all of the Mn1–Mn2 pairs at 2.52 Å and 2/3 of the Mn2–Mn2 pairs at 5.68 Å", "energy_meV_per_magnetic_atom": -25}, {"order": "the ground state's order (spins opposed in all of the Mn1–Mn2 pairs at 2.52 Å and 1/3 of the Mn2–Mn2 pairs at 5.68 Å)", "energy_meV_per_magnetic_atom": -25}, {"order": "spins opposed in all of the Mn1–Mn2 pairs at 2.52 Å and all of the Mn2–Mn2 pairs at 5.68 Å", "energy_meV_per_magnetic_atom": -24}, {"order": "parallel spins", "energy_meV_per_magnetic_atom": 0}]}, "structure": {"cell": {"a": 5.815, "c": 28.768}, "sites": [["Ba", "6c", 0, 0, 0.1311], ["Ba", "6c", 0, 0, 0.2816], ["Ce", "3a", 0, 0, 0], ["Mn", "3b", 0, 0, 0.5], ["Mn", "6c", 0, 0, 0.4133], ["O", "18h", 0.1463, 0.8537, 0.4581], ["O", "18h", 0.1558, 0.8442, 0.6218]], "relaxed_in": "r²SCAN+U (U = 1 eV on Ce and 1.7 eV on Mn)", "starting_structure": "a measured one from the Crystallography Open Database"}, "measured": ["The measured magnetic order of its Mn atoms is antiferromagnetic, at 4.2 K, by neutron diffraction, on a powder (Regier et al., Inorganic Chemistry, 2024).", "A real order can be non-collinear, or repeat over a longer distance than any of the few arrangements that are calculated."], "ground_state": {"method": "r²SCAN+U", "program": "dft", "energy_above_hull_meV_per_atom": 0}, "notes_on_the_results": {"notes": ["By their coarse meshes of k-points, the list's energies can be several meV off.", "Spins are opposed in all of the Mn1–Mn2 pairs at 2.50 Å.", "This is the lowest state found from 12 collinear starts. The list's distances and energies, per Mn, are from rougher runs with fewer k-points, on the structure relaxed from parallel spins. With the two compared states relaxed and with the full k-points, this state lies 28 meV per Mn below parallel spins. The order that is lowest in the list has no final run to set against this one, so the pattern of the opposed spins is in doubt. The list leaves out further states, from −21 up."]}}